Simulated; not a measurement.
{"formula": "Sc4V2Zn3C3", "space_group": "C2/c", "property": "electric field gradients and quadrupole couplings", "method": {"name": "r²SCAN", "program": "dft", "known_error": "In our tests on 74 crystals, 83 quadrupole couplings of various elements lay typically 10% from the measured ones, and within 25% four times in five, though small ones can be far off."}, "notes": ["The gradients are for atoms at rest. Vzz is the tensor's principal value of largest size. A coupling is the size of eQVzz/h, for the isotope's tabulated quadrupole moment Q (Stone, IAEA, INDC(NDS)-0833, 2021). A site's number counts its element's sites in the structure's order."], "caution": "Some of these results are doubtful; see the notes after them.", "values": {"sites": {"Sc1": {"Vzz_1e21_V_per_m2": 1.32, "asymmetry": 0.88, "isotope": "45Sc", "quadrupole_coupling_size_MHz": 7.05, "highest_NQR_line_MHz": 1.38}, "Sc2": {"Vzz_1e21_V_per_m2": 1.5, "asymmetry": 0.57, "isotope": "45Sc", "quadrupole_coupling_size_MHz": 7.99, "highest_NQR_line_MHz": 1.65}, "V": {"Vzz_1e21_V_per_m2": 2.99, "asymmetry": 0.16, "Vzz_axis": "at 79° to its shortest bond (to C)", "isotope": "51V", "quadrupole_coupling_size_MHz": 3.76, "highest_NQR_line_MHz": 0.804}, "Zn1": {"Vzz_1e21_V_per_m2": 8.7, "asymmetry": 0.83, "isotope": "67Zn", "quadrupole_coupling_size_MHz": 25.7, "highest_NQR_line_MHz": 6.98}, "Zn2": {"Vzz_1e21_V_per_m2": 7.24, "asymmetry": 0.74, "isotope": "67Zn", "quadrupole_coupling_size_MHz": 21.4, "highest_NQR_line_MHz": 5.9}, "C1": {"Vzz_1e21_V_per_m2": -1.46, "asymmetry": 0.11}, "C2": {"Vzz_1e21_V_per_m2": 1.13, "asymmetry": 0.1}}}, "structure": {"cell": {"a": 9.565, "b": 5.528, "c": 13.874, "beta": 104.52}, "sites": [["Sc", "8f", 0.1196, 0.0697, 0.0989], ["Sc", "8f", 0.2071, 0.0899, 0.4013], ["V", "8f", 0.0656, 0.4095, 0.9316], ["Zn", "4e", 0, 0.8429, 0.25], ["Zn", "8f", 0.1278, 0.4534, 0.2478], ["C", "4c", 0.25, 0.25, 0], ["C", "8f", 0.0748, 0.2754, 0.5003]], "relaxed_in": "r²SCAN", "starting_structure": "a calculated one from the Open Quantum Materials Database"}, "ground_state": {"method": "r²SCAN", "program": "dft", "energy_above_hull_meV_per_atom": 92, "magnetic_order": "none"}, "notes_on_the_results": {"notes": ["By Löwdin's projections, V's d orbitals hold 3.87 electrons, and dxy + dx²−y² − (dxz + dyz)/2 − dz² is +0.04, with z along the axis of Vzz. These counts move charge from anions to cations, so they compare only between sites with like neighbours, and to about 0.03 electron. A positive imbalance makes Vzz more positive, but uneven p orbitals, which aren't counted, often outweigh it.", "At Sc1, Sc2, Zn1, Zn2, C1 and C2, a coarser mesh of k-points may change the gradient by up to a quarter, or by 0.04 × 10²¹ V/m² where it is small.", "Where the asymmetry is near 1, Vzz's sign and axis say little."]}, "run_times": {"this_property": ["r²SCAN single point with electric field gradients, 2 runs (24 atoms): 44 s (300 k-points) and 82 s (576 k-points) on 16 vCPUs (Intel Xeon).", "r²SCAN single point (24 atoms, 300 k-points): 21 s on 16 vCPUs (AMD EPYC).", "Together these used 39 vCPU-minutes."]}}